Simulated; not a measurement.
{"formula": "Ca2IClF2", "space_group": "P4mm", "property": "refractive index and optical absorption", "method": {"name": "r²SCAN with spin–orbit coupling, by independent particles, with the shift that would give HSE06's gap without the coupling, and without excitons, local fields or phonons", "program": "dft", "known_error": "In our tests it missed 15 measured gaps of compounds of Tl, Pb or Bi by 0.4 eV on average, mostly too low, and eight refractive indices were 4% too high."}, "notes": ["Each transition is smeared by 0.1 eV, which limits how well an onset is placed.", "The onsets rest on HSE06's gap, which is too narrow in such halides, and leave out excitons, which lower a real edge and so take back part of that error. In our tests on five, that gap lay from 1.5 eV under the measured edge of absorption to 0.3 above it.", "The remaining notes are on the crystal's structure and ground state.", "The gap of a halide in r²SCAN+rVV10 is typically 25 to 35% too narrow, by our tests."], "caution": "The crystal's structure or ground state is in some doubt; see the notes after the results.", "structure": {"cell": {"a": 3.904, "c": 8}, "sites": [["Ca", "1a", 0, 0, 0], ["Ca", "1b", 0.5, 0.5, 0.323], ["I", "1a", 0, 0, 0.5372], ["Cl", "1b", 0.5, 0.5, 0.8714], ["F", "2c", 0.5, 0, 0.17]], "relaxed_in": "r²SCAN+rVV10", "starting_structure": "a calculated one, made by putting other elements into a structure from the Materials Project or the Crystallography Open Database and relaxing it with the learned potential PET-OMat"}, "values": {"refractive_index_at_long_wavelengths": 1.83, "electronic_permittivity": 3.36, "refractive_index_at_589_nm": 1.87, "refractive_index_at_589_nm_by_polarisation": {"across c": 1.89, "along c": 1.83}, "birefringence_at_long_wavelengths": 0.051, "birefringence_at_589_nm": 0.057, "abbe_number": 34, "onset_of_direct_absorption_at_1_per_μm_eV": 5.16, "onset_above_band_gap_eV": 0.14, "onset_of_direct_absorption_at_10_per_μm_eV": 5.89, "direct_absorption_at_589_nm_per_μm": 0, "efficiency_of_an_ideal_solar_cell_0.5_μm_thick_by_direct_absorption_percent": 0.0}, "ground_state": {"method": "r²SCAN+rVV10", "program": "dft", "energy_above_hull_meV_per_atom": 21, "magnetic_order": "none"}, "notes_on_the_results": {"notes": ["Every transition is moved up by 0.58 eV, which without the coupling would make the least direct gap 5.37 eV, as in HSE06. The coupling narrows r²SCAN's least direct gap by 0.33 eV, to 4.46 eV, which the shift makes 5.05 eV. It narrows r²SCAN's band gap by 0.09 eV, and the same change turns the 5.11 eV in HSE06 into 5.02 eV.", "Some polarisation reaches 1 per μm at 5.11 eV, and at 5.59 eV all of them do, a spread of 0.48 eV. By axis, it is first reached at 5.11 eV across c and 5.59 eV along c.", "Up to 12 eV, the mean ε₂, smoothed by 0.1 eV, has a peak of 5.1 at 7.2 eV.", "Without the coupling, by the same functional and shift, absorption would reach 1 per μm at 5.39 eV, which is 0.28 eV above its band gap of 5.11 eV; the spread between polarisations would be 0.77 eV; the index at 589 nm would be 1.87; the Abbe number would be 34.6; a film's efficiency would be 0.0%.", "The remaining notes are on the crystal's structure and ground state.", "The crystal's strongest bonds, judged by their lengths, formed layers before its relaxation, and now form a three-dimensional network."]}, "run_times": {"this_property": ["r²SCAN single point, 2 runs (6 atoms): 9 s (64 k-points) and 11 s (294 k-points) on 4 vCPUs (Intel Xeon).", "r²SCAN single point with band energies, 2 runs (6 atoms, 64 k-points): 11 s (bands at 15 k-points) and 16 s (bands at 70 k-points) on 4 vCPUs (Intel Xeon).", "HSE06 single point with band energies (6 atoms, 75 k-points, bands at 5 k-points): 9 s on 16 vCPUs (Intel Xeon).", "r²SCAN+SOC single point with band energies (6 atoms, 64 k-points, with a search for the band edges over many further k-points): 6 s on 16 vCPUs (Intel Xeon).", "r²SCAN+SOC single point with independent-particle optics (6 atoms, 216 k-points, 27,000-point k-mesh for the optics, 128 bands): 14 min on 16 vCPUs (Intel Xeon).", "r²SCAN single point with independent-particle optics (6 atoms, 216 k-points, 27,000-point k-mesh for the optics, 64 bands): 91 s on 16 vCPUs (Intel Xeon).", "r²SCAN single point with independent-particle optics (6 atoms, 128 k-points, 64 bands, k·p interpolation between the k-points): 47 s on 4 vCPUs (Intel Xeon).", "Together these used 4.3 vCPU-hours."]}}